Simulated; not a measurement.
{"formula": "Pd4Si", "space_group": "P4/nbm", "property": "relaxed structure and formation energy", "method": {"name": "r²SCAN", "program": "dft", "known_error": "On alloys and other crystals with few anions or none in our tests, it missed measured formation enthalpies by 0.05 eV per atom and volumes by 1.5% on average. Its competing phases and elements may have used one too. Put on one zero, their energies agreed within 0.13 meV per atom in nine of ten, but about one magnetic run in fifty ended in another state."}, "notes": ["A learned potential took the relaxation's first steps, and DFT finished it. No distortion of lower symmetry was looked for, except any that an order of spins or orbitals brings, so the crystal may be unstable against one.", "The hull is built from a list of measured and predicted phases of these elements, in the same method. Most of those were relaxed by a learned potential and then loosely by DFT, which in a few left the potential's cell as it was.", "In our tests the cohesive energies of 22 transition metals missed by 0.4 eV per atom on average, and a compound carries its elements' errors in proportion.", "The states at the Fermi level are averaged over about 0.1 eV.", "The formation energy is relative to fcc Pd (ferromagnetic in r²SCAN, unlike the real metal; the moments lower that metal by about 10 meV per Pd atom) and diamond Si."], "structure": {"origin_choice": 2, "cell": {"a": 5.548, "c": 4.88}, "sites": [["Pd", "8m", 0.0788, 0.9212, 0.2586], ["Si", "2a", 0.25, 0.25, 0]], "relaxed_in": "r²SCAN", "before_relaxation": {"source": "a calculated one from the Open Quantum Materials Database", "space_group": "P4/nbm", "origin_choice": 2, "cell": {"a": 5.58, "c": 4.914}, "sites": [["Pd", "8m", 0.0789, 0.9211, 0.2586], ["Si", "2a", 0.25, 0.25, 0]]}}, "values": {"formation_energy_eV_per_atom": -0.454, "energy_above_hull_meV_per_atom": 39, "cohesive_energy_eV_per_atom": 4.67, "band_gap_eV": 0.0, "states_at_fermi_level_per_eV_per_atom": 0.4, "unenhanced_sommerfeld_coefficient_mJ_per_K2_per_mol_of_atoms": 0.94, "density_g_per_cm3": 10.03, "volume_Å3_per_atom": 15.02, "magnetic_order": "none", "dimensions_of_bonding": 3, "is_polar": false, "nearest_neighbours_Å": {"Pd–Si": 2.41}, "neighbours": {"Pd": "2 Si at 2.41 Å (109° apart) and 9 Pd at 2.66 to 3.03 Å", "Si": "8 Pd at 2.41 Å [square antiprism]"}, "shortest_distances_of_other_pairs_Å": {"Si–Si": 3.92}, "lowest_mixture_of_other_formulas": [{"formula": "Pd9Si2", "space_group": "Pnma", "share_of_atoms": 0.733, "formation_energy_eV_per_atom": -0.451, "structure_is_from": "the Materials Project"}, {"formula": "Pd3Si", "space_group": "Pnma", "share_of_atoms": 0.267, "formation_energy_eV_per_atom": -0.608, "structure_is_from": "the Materials Project"}], "energy_above_that_mixture_meV_per_atom": 39}, "measured": ["Measured on Pd80Si20 (amorphous): Sommerfeld coefficient 1.29 mJ/(K²·mol of atoms) (specific heat).", "Measured on Pd4Si (triclinic, P-1): density 10.67 g/cm³ (calculated from X-ray cell).", "Measured on Pd80Si20 (amorphous): density 10.25 g/cm³.", "Measured on Pd80Si20 (amorphous): density 10.3 g/cm³ (298 K)."], "notes_on_the_results": {"notes": ["Another structure of this formula, one from Alexandria in space group Cmmm, lies 18 meV per atom below the crystal. That structure has a formation energy of −0.472 eV per atom and 15.2 Å³ per atom, and is listed with 5 atoms in its primitive cell. On its own mesh of k-points, that structure's gap is zero in r²SCAN.", "No lower state came from starting with parallel spins."]}, "run_times": {"relaxation_and_ground_state": ["The learned potential PET-MAD, first guess at the structure, which DFT may not use (10 atoms): 14 s on 4 vCPUs (AMD EPYC).", "r²SCAN single point, 5 runs (10 atoms): from 8 s (250 k-points, light settings) to 14 s (250 k-points, spin-polarised, light settings) on 4 vCPUs (AMD EPYC), summing to 60 s.", "r²SCAN relaxation (10 atoms, 250 k-points, 5 steps): 19 s on 4 vCPUs (AMD EPYC).", "r²SCAN relaxation (10 atoms, 588 k-points, 6 steps): 13 s on 16 vCPUs (AMD EPYC).", "r²SCAN single point with band energies (10 atoms, 288 k-points, bands at 153 k-points): 9 s on 16 vCPUs (AMD EPYC).", "Together these used 12 vCPU-minutes."]}}